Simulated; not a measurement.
{"material": "amorphous Zr₁O₁.₇₁N₀.₁₉ on GaAs", "family": "amorphous insulators on silicon, germanium and other cubic channels", "design": {"channel": "GaAs", "host": "Zr", "guest": null, "share": 0.5, "nitrogen": 0.1}, "what": "one periodic stack of amorphous Zr₁O₁.₇₁N₀.₁₉ and GaAs(001), with two interfaces", "formula": "Ga48Zr44As40N10O85", "method": "A stack is periodic, with two abrupt interfaces on GaAs(001), and has no native oxide, interlayer, hydrogen or fixed charge. Both of the channel's faces end in Ga. The insulator has just enough extra anions to take the electrons of the faces' cut bonds. The insulator was melted and quenched between the faces by the learned potential PET-MAD, with every mass set to 25 u, under restraints that keep the channel whole, its back bonds free of anions, the anions apart and the film unpolarised. Then r²SCAN relaxed it for up to about eight steps at one k-point, with the channel's inner planes held, and lined up the two sides by the potentials at their atoms. The insulator's edges are medians over 6 cells of the glass alone, which PET-MAD quenched and r²SCAN relaxed. They are from PBE0 with 1/ε∞ of exact exchange, in one snapshot of PET-MAD's zero-point and 300 K vibrations. The channel's edges are HSE06's at r²SCAN's lattice, with the valence edge raised as spin–orbit coupling raises r²SCAN's. The code is our DFT code, but for the channel's lattice and spin–orbit shift and the glass's ε∞, which are VASP's.", "check_against_measurements": {"summary": "This method failed its check, against internal photoemission from one group on 12 channels and photoemission from seven groups on silicon. Between channels, a change in the insulator's conduction edge over the channel's valence edge was 0.68 eV off (root mean square), where 0.5 was allowed and predicting no change gives 0.70. A change of insulator was 0.69 eV off for electrons, against 0.64, and 0.87 for holes, against 0.92. Without silica, both were about twice as far off as predicting no change. Against internal photoemission, the conduction edges of insulators other than silica lay 0.5 eV too low on silicon, on average, and 0.5 eV too high on germanium. Barriers for holes were 0.7 eV too high on average, and Al₂O₃'s and HfO₂'s on silicon 0.9 to 2.3 eV too high. Nine of the alloy channels weren't compared, SiGe among them. The channel's gap, which the barrier for electrons subtracts, is unchecked, as are the density, the permittivity and the bonds.", "properties": {}}, "caveats": ["The potential feels no long-range field, and it sets where the ions near the interface end up, and so the interface's dipole. Melting eight pairs again in r²SCAN moved their mean barriers by up to 0.7 eV, and the standard errors leave that out.", "A stack has a gap if r²SCAN gives it over 0.3 eV at its one k-point. The others are averaged in, and the mean is unsound if they are the majority.", "By our own rule, a cell is partly crystallised if its cations' strongest Bragg peak is over half a perfect crystal's. Glassy ones have 0.15 to 0.4 of it, and some lie between.", "The hybrid's gaps of these glasses can miss those of real films by about 2 eV either way. Silica's is 9.9 eV against a measured 8.9 (Afanas'ev and Stesmans, 2000)."], "this_stack": {"electron_barrier_ev": 1.022, "hole_barrier_ev": 2.484, "r2scan_gap_at_one_k_point_ev": 1.509}, "mean_of_all_stacks": {"electron_barrier_ev": 1.154, "hole_barrier_ev": 2.352, "percent_with_a_gap": 100.0}, "partly_crystallised": false, "strongest_bragg_peak_of_the_cations": 0.187, "mean_atom_of_the_channel_faces": {"bonds_to_insulator_anions": 1.875, "bonds_to_insulator_cations": 0.0, "bonds_along_the_face": 0.0, "share_with_under_four_bonds": 0.125}, "largest_force_left_ev_angstrom": 0.505, "quench_ps": 13.8, "structure_from_learned_potential": {"lattice_angstrom": [[11.336, 0.0, 0.0], [0.0, 11.336, 0.0], [0.0, 0.0, 31.163]], "sites_fractional": [["Ga", 0.0165, 0.0221, 0.4528], ["Ga", 0.2198, 0.2213, 0.4503], ["Ga", 0.0378, 0.5763, 0.4534], ["Ga", 0.2463, 0.7536, 0.4586], ["Ga", 0.4864, 0.9495, 0.4554], ["Ga", 0.7672, 0.2447, 0.4525], ["Ga", 0.5264, 0.5193, 0.4634], ["Ga", 0.7272, 0.7208, 0.4711], ["As", 0.1235, 0.3893, 0.4155], ["As", 0.3838, 0.1187, 0.4157], ["As", 0.1322, 0.8816, 0.4094], ["As", 0.3767, 0.6212, 0.4145], ["As", 0.6333, 0.3798, 0.4134], ["As", 0.8826, 0.1251, 0.4046], ["As", 0.6328, 0.8579, 0.4093], ["As", 0.8653, 0.6328, 0.4132], ["Ga", 0.0036, 0.2574, 0.3636], ["Ga", 0.2548, 0.0038, 0.364], ["Ga", 0.999, 0.7554, 0.3657], ["Ga", 0.256, 0.5011, 0.3659], ["Ga", 0.5054, 0.255, 0.3672], ["Ga", 0.7486, 0.996, 0.3638], ["Ga", 0.497, 0.7452, 0.365], ["Ga", 0.7524, 0.4988, 0.3651], ["As", 0.125, 0.125, 0.3183], ["As", 0.375, 0.375, 0.3183], ["As", 0.125, 0.625, 0.3183], ["As", 0.375, 0.875, 0.3183], ["As", 0.625, 0.125, 0.3183], ["As", 0.875, 0.375, 0.3183], ["As", 0.625, 0.625, 0.3183], ["As", 0.875, 0.875, 0.3183], ["Ga", 0.0, 0.0, 0.2728], ["Ga", 0.25, 0.25, 0.2728], ["Ga", 0.0, 0.5, 0.2728], ["Ga", 0.25, 0.75, 0.2728], ["Ga", 0.5, 0.0, 0.2728], ["Ga", 0.75, 0.25, 0.2728], ["Ga", 0.5, 0.5, 0.2728], ["Ga", 0.75, 0.75, 0.2728], ["As", 0.125, 0.375, 0.2274], ["As", 0.375, 0.125, 0.2274], ["As", 0.125, 0.875, 0.2274], ["As", 0.375, 0.625, 0.2274], ["As", 0.625, 0.375, 0.2274], ["As", 0.875, 0.125, 0.2274], ["As", 0.625, 0.875, 0.2274], ["As", 0.875, 0.625, 0.2274], ["Ga", 0.0, 0.25, 0.1819], ["Ga", 0.25, 0.0, 0.1819], ["Ga", 0.0, 0.75, 0.1819], ["Ga", 0.25, 0.5, 0.1819], ["Ga", 0.5, 0.25, 0.1819], ["Ga", 0.75, 0.0, 0.1819], ["Ga", 0.5, 0.75, 0.1819], ["Ga", 0.75, 0.5, 0.1819], ["As", 0.125, 0.125, 0.1364], ["As", 0.375, 0.375, 0.1364], ["As", 0.125, 0.625, 0.1364], ["As", 0.375, 0.875, 0.1364], ["As", 0.625, 0.125, 0.1364], ["As", 0.875, 0.375, 0.1364], ["As", 0.625, 0.625, 0.1364], ["As", 0.875, 0.875, 0.1364], ["Ga", 0.9973, 0.0064, 0.0942], ["Ga", 0.2506, 0.2496, 0.0875], ["Ga", 0.0052, 0.4937, 0.0877], ["Ga", 0.2529, 0.749, 0.0913], ["Ga", 0.499, 0.0012, 0.0905], ["Ga", 0.7492, 0.2548, 0.0913], ["Ga", 0.496, 0.5047, 0.0903], ["Ga", 0.7526, 0.7483, 0.0906], ["As", 0.1364, 0.3787, 0.0365], ["As", 0.3751, 0.1182, 0.041], ["As", 0.1252, 0.8826, 0.052], ["As", 0.3805, 0.639, 0.0417], ["As", 0.6183, 0.3744, 0.0472], ["As", 0.8932, 0.1426, 0.0475], ["As", 0.6317, 0.8828, 0.0468], ["As", 0.876, 0.6183, 0.0425], ["Ga", 0.0352, 0.229, 0.9902], ["Ga", 0.2386, 0.9929, 0.9986], ["Ga", 0.9803, 0.7817, 0.0096], ["Ga", 0.2836, 0.4998, 0.9925], ["Ga", 0.4744, 0.2697, 0.998], ["Ga", 0.7744, 0.0065, 0.0081], ["Ga", 0.5407, 0.7382, 0.9985], ["Ga", 0.7238, 0.5133, 0.9998], ["O", 0.372, 0.2413, 0.6238], ["Zr", 0.4328, 0.8907, 0.9061], ["O", 0.6701, 0.0224, 0.6636], ["O", 0.0266, 0.0769, 0.8949], ["O", 0.4481, 0.9054, 0.5798], ["O", 0.5543, 0.7702, 0.8712], ["Zr", 0.6583, 0.6423, 0.6842], ["O", 0.9943, 0.7067, 0.5858], ["Zr", 0.5152, 0.3878, 0.7577], ["O", 0.5072, 0.7367, 0.6583], ["O", 0.6831, 0.8501, 0.809], ["Zr", 0.4588, 0.6268, 0.8494], ["O", 0.8663, 0.5161, 0.5581], ["Zr", 0.1935, 0.3019, 0.5997], ["O", 0.5523, 0.0259, 0.7611], ["O", 0.1505, 0.8398, 0.7675], ["O", 0.146, 0.11, 0.9693], ["Zr", 0.4876, 0.3626, 0.6534], ["Zr", 0.3427, 0.5519, 0.5912], ["Zr", 0.5038, 0.3343, 0.5506], ["O", 0.3124, 0.3973, 0.5626], ["Zr", 0.0905, 0.8055, 0.6306], ["Zr", 0.9363, 0.5477, 0.6176], ["O", 0.0309, 0.6531, 0.6639], ["O", 0.562, 0.4825, 0.7012], ["O", 0.4507, 0.0076, 0.6514], ["O", 0.1248, 0.1292, 0.4846], ["O", 0.8372, 0.8951, 0.7414], ["O", 0.2829, 0.8895, 0.9539], ["O", 0.8553, 0.0635, 0.8183], ["O", 0.5413, 0.5203, 0.8034], ["Zr", 0.8299, 0.9433, 0.6831], ["O", 0.6526, 0.3251, 0.7874], ["N", 0.9531, 0.9842, 0.5069], ["O", 0.8683, 0.1257, 0.6596], ["O", 0.3543, 0.3305, 0.7776], ["O", 0.7573, 0.5783, 0.6295], ["O", 0.0489, 0.4365, 0.704], ["O", 0.8267, 0.3331, 0.87], ["Zr", 0.8681, 0.3363, 0.5468], ["Zr", 0.2383, 0.4768, 0.8931], ["Zr", 0.9732, 0.2703, 0.6795], ["Zr", 0.221, 0.6649, 0.7884], ["O", 0.7134, 0.1253, 0.487], ["O", 0.5696, 0.2352, 0.9473], ["O", 0.1212, 0.4767, 0.6145], ["O", 0.7265, 0.4047, 0.9531], ["Zr", 0.5898, 0.8833, 0.6247], ["N", 0.5163, 0.4875, 0.5966], ["O", 0.7382, 0.805, 0.6589], ["Zr", 0.4526, 0.0739, 0.7131], ["Zr", 0.7859, 0.7436, 0.7694], ["O", 0.3725, 0.8454, 0.4819], ["N", 0.6067, 0.63, 0.5003], ["Zr", 0.9538, 0.641, 0.8487], ["O", 0.1072, 0.0511, 0.7935], ["N", 0.3987, 0.3965, 0.9694], ["O", 0.2142, 0.9415, 0.8735], ["O", 0.9495, 0.2771, 0.9416], ["Zr", 0.957, 0.1693, 0.7825], ["O", 0.0548, 0.494, 0.8747], ["O", 0.1404, 0.7248, 0.8443], ["O", 0.6158, 0.2652, 0.6244], ["Zr", 0.171, 0.539, 0.6752], ["O", 0.2686, 0.6445, 0.7213], ["O", 0.4678, 0.3961, 0.4952], ["Zr", 0.5239, 0.8468, 0.7741], ["Zr", 0.0454, 0.0926, 0.5484], ["O", 0.0189, 0.1155, 0.7236], ["O", 0.5241, 0.0003, 0.8607], ["O", 0.1269, 0.2412, 0.6548], ["O", 0.2849, 0.5458, 0.8327], ["Zr", 0.6948, 0.4388, 0.8346], ["O", 0.4915, 0.2531, 0.7085], ["O", 0.4101, 0.5209, 0.8988], ["Zr", 0.5465, 0.4412, 0.9309], ["N", 0.0733, 0.2738, 0.8159], ["O", 0.8221, 0.6072, 0.7216], ["O", 0.6284, 0.5602, 0.8812], ["O", 0.2226, 0.8962, 0.6722], ["O", 0.9004, 0.3666, 0.6307], ["O", 0.3831, 0.0788, 0.9234], ["O", 0.2164, 0.1205, 0.5754], ["Zr", 0.7658, 0.2439, 0.9275], ["O", 0.6943, 0.9889, 0.5831], ["O", 0.4017, 0.8879, 0.727], ["O", 0.005, 0.9065, 0.6746], ["Zr", 0.1405, 0.98, 0.7246], ["Zr", 0.5015, 0.1699, 0.8858], ["Zr", 0.3837, 0.077, 0.5924], ["Zr", 0.4917, 0.7796, 0.5323], ["O", 0.5583, 0.342, 0.8745], ["O", 0.8621, 0.8804, 0.9865], ["O", 0.0065, 0.8379, 0.8846], ["N", 0.8139, 0.7977, 0.5136], ["O", 0.8453, 0.659, 0.8979], ["O", 0.929, 0.7884, 0.8107], ["N", 0.8288, 0.5531, 0.8092], ["Zr", 0.0083, 0.3222, 0.8769], ["Zr", 0.2423, 0.2077, 0.7953], ["O", 0.343, 0.7425, 0.8919], ["O", 0.6124, 0.7379, 0.5804], ["O", 0.4815, 0.1571, 0.551], ["O", 0.0653, 0.9239, 0.5794], ["O", 0.6845, 0.3776, 0.5485], ["Zr", 0.7138, 0.9898, 0.8473], ["Zr", 0.3478, 0.7703, 0.6837], ["O", 0.3284, 0.4629, 0.6554], ["O", 0.1803, 0.3038, 0.9027], ["O", 0.36, 0.6701, 0.5465], ["O", 0.6827, 0.1438, 0.8807], ["Zr", 0.1777, 0.7838, 0.9128], ["Zr", 0.9273, 0.4916, 0.7534], ["Zr", 0.072, 0.8971, 0.8264], ["O", 0.8755, 0.3265, 0.4861], ["O", 0.0632, 0.5779, 0.7799], ["Zr", 0.6835, 0.7154, 0.9123], ["O", 0.2812, 0.0984, 0.7385], ["O", 0.2045, 0.5819, 0.9432], ["O", 0.248, 0.6888, 0.6334], ["Zr", 0.7353, 0.1414, 0.6174], ["O", 0.3224, 0.1724, 0.8505], ["O", 0.393, 0.7401, 0.8007], ["Zr", 0.7553, 0.9853, 0.5199], ["Zr", 0.2076, 0.1083, 0.9026], ["O", 0.5847, 0.9214, 0.5035], ["O", 0.5473, 0.8403, 0.9502], ["O", 0.8033, 0.0828, 0.9546], ["Zr", 0.9859, 0.8005, 0.5278], ["O", 0.857, 0.1514, 0.5657], ["Zr", 0.6748, 0.5635, 0.5683], ["O", 0.0544, 0.8172, 0.9585], ["N", 0.6245, 0.6178, 0.9682], ["N", 0.1032, 0.6949, 0.4872], ["Zr", 0.928, 0.9451, 0.9274], ["N", 0.6201, 0.7323, 0.7399], ["O", 0.8954, 0.3105, 0.7448], ["O", 0.7732, 0.8951, 0.8968], ["O", 0.0488, 0.2772, 0.5596]]}, "structure_after_r2scan": {"lattice_angstrom": [[11.336, 0.0, 0.0], [0.0, 11.336, 0.0], [0.0, 0.0, 31.163]], "sites_fractional": [["Ga", 0.0052, 0.0241, 0.4512], ["Ga", 0.2118, 0.2197, 0.4507], ["Ga", 0.0305, 0.5695, 0.4529], ["Ga", 0.2348, 0.753, 0.457], ["Ga", 0.4768, 0.952, 0.4543], ["Ga", 0.756, 0.2406, 0.4516], ["Ga", 0.5143, 0.5181, 0.4622], ["Ga", 0.713, 0.7231, 0.4695], ["As", 0.1203, 0.3883, 0.4146], ["As", 0.3762, 0.1196, 0.4152], ["As", 0.1232, 0.8836, 0.4089], ["As", 0.3691, 0.6219, 0.4136], ["As", 0.6265, 0.3799, 0.4133], ["As", 0.8761, 0.1276, 0.4031], ["As", 0.6249, 0.8593, 0.4092], ["As", 0.8589, 0.6303, 0.4132], ["Ga", 0.0025, 0.2567, 0.3632], ["Ga", 0.2513, 0.0017, 0.3639], ["Ga", 0.9948, 0.7521, 0.3658], ["Ga", 0.2536, 0.4995, 0.3652], ["Ga", 0.5023, 0.2539, 0.367], ["Ga", 0.7454, 0.9936, 0.3638], ["Ga", 0.4941, 0.7433, 0.3647], ["Ga", 0.7498, 0.4965, 0.365], ["As", 0.125, 0.125, 0.3183], ["As", 0.375, 0.375, 0.3183], ["As", 0.125, 0.625, 0.3183], ["As", 0.375, 0.875, 0.3183], ["As", 0.625, 0.125, 0.3183], ["As", 0.875, 0.375, 0.3183], ["As", 0.625, 0.625, 0.3183], ["As", 0.875, 0.875, 0.3183], ["Ga", 0.0, 0.0, 0.2728], ["Ga", 0.25, 0.25, 0.2728], ["Ga", 0.0, 0.5, 0.2728], ["Ga", 0.25, 0.75, 0.2728], ["Ga", 0.5, 0.0, 0.2728], ["Ga", 0.75, 0.25, 0.2728], ["Ga", 0.5, 0.5, 0.2728], ["Ga", 0.75, 0.75, 0.2728], ["As", 0.125, 0.375, 0.2274], ["As", 0.375, 0.125, 0.2274], ["As", 0.125, 0.875, 0.2274], ["As", 0.375, 0.625, 0.2274], ["As", 0.625, 0.375, 0.2274], ["As", 0.875, 0.125, 0.2274], ["As", 0.625, 0.875, 0.2274], ["As", 0.875, 0.625, 0.2274], ["Ga", 0.0, 0.25, 0.1819], ["Ga", 0.25, 0.0, 0.1819], ["Ga", 0.0, 0.75, 0.1819], ["Ga", 0.25, 0.5, 0.1819], ["Ga", 0.5, 0.25, 0.1819], ["Ga", 0.75, 0.0, 0.1819], ["Ga", 0.5, 0.75, 0.1819], ["Ga", 0.75, 0.5, 0.1819], ["As", 0.125, 0.125, 0.1364], ["As", 0.375, 0.375, 0.1364], ["As", 0.125, 0.625, 0.1364], ["As", 0.375, 0.875, 0.1364], ["As", 0.625, 0.125, 0.1364], ["As", 0.875, 0.375, 0.1364], ["As", 0.625, 0.625, 0.1364], ["As", 0.875, 0.875, 0.1364], ["Ga", 0.9993, 0.0026, 0.0927], ["Ga", 0.2501, 0.2477, 0.0882], ["Ga", 0.0045, 0.4915, 0.0881], ["Ga", 0.2522, 0.7492, 0.0907], ["Ga", 0.4983, 0.9995, 0.0905], ["Ga", 0.7511, 0.2532, 0.0915], ["Ga", 0.4982, 0.5019, 0.0904], ["Ga", 0.7513, 0.7481, 0.0897], ["As", 0.1312, 0.3697, 0.0383], ["As", 0.3742, 0.1178, 0.0413], ["As", 0.1228, 0.8774, 0.0481], ["As", 0.3767, 0.6302, 0.0431], ["As", 0.6212, 0.3704, 0.0468], ["As", 0.8898, 0.1385, 0.0458], ["As", 0.6228, 0.8767, 0.045], ["As", 0.8705, 0.6098, 0.0421], ["Ga", 0.0261, 0.2257, 0.9895], ["Ga", 0.2342, 0.0005, 0.9979], ["Ga", 0.9822, 0.763, 0.0072], ["Ga", 0.2816, 0.4824, 0.9966], ["Ga", 0.4834, 0.262, 0.9984], ["Ga", 0.7698, 0.9998, 0.0084], ["Ga", 0.5246, 0.731, 0.9974], ["Ga", 0.7179, 0.5087, 0.9968], ["O", 0.347, 0.2409, 0.6218], ["Zr", 0.4096, 0.8923, 0.9023], ["O", 0.6322, 0.0239, 0.6639], ["O", 0.0507, 0.1465, 0.8769], ["O", 0.4258, 0.9064, 0.5762], ["O", 0.5176, 0.7656, 0.8675], ["Zr", 0.632, 0.6426, 0.6822], ["O", 0.9713, 0.7056, 0.5828], ["Zr", 0.4985, 0.3906, 0.755], ["O", 0.4772, 0.7372, 0.6581], ["O", 0.6561, 0.8457, 0.8075], ["Zr", 0.4282, 0.6216, 0.8455], ["O", 0.8415, 0.5162, 0.557], ["Zr", 0.17, 0.3044, 0.5985], ["O", 0.5446, 0.0192, 0.7566], ["O", 0.1155, 0.8532, 0.7683], ["O", 0.1419, 0.1171, 0.9669], ["Zr", 0.461, 0.3634, 0.6511], ["Zr", 0.3196, 0.556, 0.5897], ["Zr", 0.4796, 0.3344, 0.5491], ["O", 0.2878, 0.4009, 0.5611], ["Zr", 0.0612, 0.8093, 0.6278], ["Zr", 0.9136, 0.5508, 0.6161], ["O", 0.0065, 0.6555, 0.6617], ["O", 0.5376, 0.4835, 0.6982], ["O", 0.4155, 0.9977, 0.6498], ["O", 0.1131, 0.1288, 0.4835], ["O", 0.822, 0.8772, 0.7399], ["O", 0.2677, 0.8935, 0.9544], ["O", 0.8618, 0.0426, 0.8154], ["O", 0.5205, 0.517, 0.8025], ["Zr", 0.797, 0.9419, 0.6837], ["O", 0.6357, 0.3243, 0.7851], ["N", 0.9352, 0.9862, 0.5041], ["O", 0.8323, 0.1309, 0.6627], ["O", 0.3366, 0.3418, 0.7737], ["O", 0.7343, 0.5799, 0.6286], ["O", 0.02, 0.4426, 0.7016], ["O", 0.8188, 0.3277, 0.8676], ["Zr", 0.845, 0.335, 0.5476], ["Zr", 0.2132, 0.4976, 0.8966], ["Zr", 0.9457, 0.2715, 0.6774], ["Zr", 0.1867, 0.6833, 0.7892], ["O", 0.6961, 0.1182, 0.4832], ["O", 0.5732, 0.2247, 0.9467], ["O", 0.0964, 0.479, 0.6131], ["O", 0.7196, 0.4023, 0.9489], ["Zr", 0.5598, 0.8815, 0.623], ["N", 0.4924, 0.4874, 0.5955], ["O", 0.7049, 0.8059, 0.6581], ["Zr", 0.446, 0.0737, 0.7095], ["Zr", 0.7588, 0.7339, 0.7696], ["O", 0.3624, 0.8454, 0.4786], ["N", 0.5932, 0.63, 0.4991], ["Zr", 0.9295, 0.6369, 0.8493], ["O", 0.0963, 0.0656, 0.7926], ["N", 0.4041, 0.3898, 0.9722], ["O", 0.2275, 0.9629, 0.8757], ["O", 0.9372, 0.2722, 0.9414], ["Zr", 0.948, 0.1789, 0.7809], ["O", 0.0327, 0.5044, 0.8764], ["O", 0.0937, 0.7493, 0.8457], ["O", 0.5853, 0.2623, 0.6202], ["Zr", 0.1471, 0.5435, 0.674], ["O", 0.2352, 0.6528, 0.7213], ["O", 0.4486, 0.3976, 0.4935], ["Zr", 0.4989, 0.8468, 0.7734], ["Zr", 0.0267, 0.0927, 0.5462], ["O", 0.0042, 0.1165, 0.7221], ["O", 0.5099, 0.0003, 0.8562], ["O", 0.1005, 0.2437, 0.6531], ["O", 0.2527, 0.5648, 0.8323], ["Zr", 0.6761, 0.4295, 0.8345], ["O", 0.4759, 0.2528, 0.7064], ["O", 0.3938, 0.5133, 0.8961], ["Zr", 0.5342, 0.4417, 0.9308], ["N", 0.0589, 0.2995, 0.8075], ["O", 0.7931, 0.5996, 0.7219], ["O", 0.6149, 0.5601, 0.8784], ["O", 0.1826, 0.8957, 0.6739], ["O", 0.8755, 0.3649, 0.6274], ["O", 0.3858, 0.0803, 0.9237], ["O", 0.194, 0.1224, 0.5735], ["Zr", 0.7595, 0.2385, 0.9256], ["O", 0.6704, 0.9873, 0.5836], ["O", 0.3692, 0.8967, 0.7276], ["O", 0.9546, 0.9082, 0.6613], ["Zr", 0.139, 0.9962, 0.7279], ["Zr", 0.4954, 0.1668, 0.8846], ["Zr", 0.3587, 0.0767, 0.5899], ["Zr", 0.4742, 0.7783, 0.5297], ["O", 0.5544, 0.3392, 0.8748], ["O", 0.8501, 0.8603, 0.9917], ["O", 0.0013, 0.9252, 0.8871], ["N", 0.798, 0.8009, 0.5121], ["O", 0.8315, 0.6965, 0.9002], ["O", 0.886, 0.7927, 0.8165], ["N", 0.8071, 0.5516, 0.8096], ["Zr", 0.0032, 0.318, 0.8752], ["Zr", 0.2289, 0.222, 0.796], ["O", 0.3064, 0.7404, 0.8913], ["O", 0.5884, 0.7357, 0.5797], ["O", 0.4536, 0.1582, 0.5478], ["O", 0.0522, 0.92, 0.5738], ["O", 0.6605, 0.3779, 0.5469], ["Zr", 0.6971, 0.9881, 0.8425], ["Zr", 0.318, 0.777, 0.6835], ["O", 0.3018, 0.4613, 0.6538], ["O", 0.1775, 0.3251, 0.9025], ["O", 0.3412, 0.6685, 0.5433], ["O", 0.6789, 0.1402, 0.8764], ["Zr", 0.1571, 0.8208, 0.9084], ["Zr", 0.9067, 0.4884, 0.7536], ["Zr", 0.0139, 0.9177, 0.8222], ["O", 0.8591, 0.3206, 0.4872], ["O", 0.0329, 0.5905, 0.7807], ["Zr", 0.6491, 0.7123, 0.9095], ["O", 0.2745, 0.111, 0.7394], ["O", 0.1962, 0.56, 0.9536], ["O", 0.2265, 0.6899, 0.6327], ["Zr", 0.7075, 0.14, 0.6172], ["O", 0.3223, 0.1906, 0.8501], ["O", 0.3641, 0.7424, 0.7978], ["Zr", 0.7395, 0.9869, 0.5201], ["Zr", 0.2078, 0.1314, 0.9026], ["O", 0.5703, 0.9196, 0.5029], ["O", 0.5203, 0.8253, 0.9469], ["O", 0.8022, 0.0595, 0.951], ["Zr", 0.9711, 0.8005, 0.5247], ["O", 0.8302, 0.148, 0.5652], ["Zr", 0.6531, 0.5624, 0.5667], ["O", 0.0236, 0.7826, 0.9499], ["N", 0.6112, 0.6114, 0.9664], ["N", 0.09, 0.6957, 0.4845], ["Zr", 0.8749, 0.8962, 0.9289], ["N", 0.5932, 0.7307, 0.7389], ["O", 0.8724, 0.3088, 0.7419], ["O", 0.7228, 0.891, 0.894], ["O", 0.026, 0.2763, 0.5584]]}, "definitions": "The barrier for holes is the channel's valence edge less the insulator's, and that for electrons is the insulator's conduction edge less the channel's. By our own rule, the glass's valence edge passes over one filled level for every 20 anions, which in oxides usually puts it 0.2 to 0.7 eV under the highest, and with nitrogen can put it further. Its conduction edge passes over up to as many empty levels that are spread over fewer than ten atoms.", "run_times": ["r²SCAN and HSE06 on the channel's crystal in our DFT code (8 atoms): 46 s on 16 vCPUs (Intel Xeon).", "melt, quench and vibrations of the glass with PET-MAD, 6 runs (99 atoms): 1,173 to 2,043 s each on 4 vCPUs (AMD EPYC, Intel Xeon).", "r²SCAN relaxation of the glass in our DFT code, 6 runs (99 atoms): 108 to 392 s each on 16 vCPUs (AMD EPYC).", "levels of the glass in our DFT code, once with HSE06 and twice with dielectric-dependent PBE0, 6 runs (99 atoms): 217 to 528 s each on 16 vCPUs (AMD EPYC, Intel Xeon).", "melt and quench of the insulator on the channel with PET-MAD, 10 runs (227 atoms): 546 to 1,511 s each on 16 vCPUs (AMD EPYC, Intel Xeon).", "r²SCAN relaxation of the stack in our DFT code, 10 runs (227 atoms): 198 to 579 s each on 16 vCPUs (AMD EPYC, Intel Xeon)."]}